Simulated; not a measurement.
{"material": "amorphous Nb₆₉Ta₁₈Ti₁₃ oxide", "nominal_atomic_percent": {"Nb": 20.09, "O": 70.89, "Ta": 5.24, "Ti": 3.78}, "how_its_cells_were_made": "The learned potential PET-MAD-S 1.6 cooled 6 melts of about 101 atoms (starting temperature 3300 to 3700 K) at 72 to 81 K/ps, with its pressure corrected to DFT's, to 45% of their starting temperature, and then to 300 K in a few ps. VASP, in r²SCAN+rVV10 without spin, then relaxed each glass's atoms and volume at 0 K. Springs kept the hot anions from pairing. So fast a quench leaves more disorder than a real glass has, and the composition may really crystallise or unmix.", "cell": "Number 1 of 6. One cell's values scatter about the glass's.", "atoms_in_the_cell": {"Nb": 21, "O": 73, "Ta": 5, "Ti": 4}, "structure": {"method": "A learned potential's quench, last relaxed in r²SCAN+rVV10 by our DFT code.", "cubic_cell_side_angstrom": 11.917, "positions_angstrom": {"Nb": [[10.42, 6.06, 10.21], [11.85, 1.65, 7.51], [4.56, 0.79, 11.09], [2.43, 3.03, 4.07], [5.49, 8.93, 6.22], [2.36, 10.11, 7.65], [10.11, 6.03, 1.44], [6.62, 7.07, 3.54], [3.55, 1.81, 7.56], [8.53, 1.2, 3.87], [1.61, 5.77, 0.05], [6.86, 10.37, 9.12], [7.19, 1.74, 7.12], [7.91, 0.09, 0.45], [6.54, 10.86, 3.38], [9.28, 4.04, 7.4], [0.31, 8.85, 4.85], [9.28, 9.35, 2.61], [9.77, 7.27, 5.81], [2.86, 9.49, 11.33], [10.85, 9.34, 8.51]], "O": [[7.33, 8.95, 3.21], [6.35, 0.94, 11.48], [3.78, 11.07, 11.67], [7.7, 3.36, 6.4], [8.08, 10.98, 10.52], [3.81, 1.18, 9.33], [10.24, 8.8, 4.27], [5.93, 7.05, 1.83], [9.15, 1.15, 11.16], [8.35, 1.19, 1.87], [7.45, 0.36, 8.5], [1.12, 7.8, 3.53], [10.73, 7.37, 11.86], [3.92, 3.65, 8.13], [4.55, 3.02, 10.94], [3.29, 5.95, 11.09], [3.95, 9.07, 7.17], [0.15, 0.46, 6.09], [0.45, 10.54, 3.98], [6.46, 2.94, 8.84], [10.44, 0.8, 3.76], [9.61, 5.27, 5.92], [1.44, 7.88, 11.7], [0.52, 10.29, 8.24], [11.05, 9.41, 1.77], [3.05, 2.51, 5.7], [8.96, 2.19, 8.29], [10.01, 4.98, 11.82], [5.85, 5.79, 9.55], [2.96, 6.45, 1.74], [0.25, 5.92, 1.65], [6.32, 11.13, 1.57], [10.99, 8.83, 6.59], [10.52, 5.62, 3.4], [3.78, 1.48, 0.73], [8.58, 5.05, 2.11], [8.83, 10.48, 1.1], [5.34, 10.18, 4.69], [2.14, 3.98, 0.62], [1.47, 4.65, 4.14], [8.49, 10.98, 3.67], [10.98, 9.81, 10.5], [6.62, 0.78, 3.82], [8.4, 7.01, 4.54], [4.23, 8.35, 11.9], [9.06, 7.62, 1.89], [6.89, 8.54, 9.51], [6.23, 7.38, 7.1], [0.47, 5.47, 10.61], [3.76, 3.2, 2.85], [2.87, 11.79, 7.18], [5.32, 7.59, 4.67], [5.31, 1.46, 6.87], [1.32, 1.63, 3.56], [8.81, 3.04, 4.03], [8.23, 0.87, 5.81], [8.86, 7.59, 7.37], [6.64, 10.05, 7.16], [5.34, 11.01, 9.72], [10.99, 3.06, 6.75], [9.43, 10.57, 8.46], [7.94, 5.17, 8.05], [11.69, 6.84, 5.32], [11.12, 7.56, 9.12], [8.68, 6.65, 10.0], [6.85, 5.22, 3.99], [1.6, 2.17, 7.98], [10.33, 4.72, 8.86], [2.72, 9.53, 9.47], [5.03, 4.71, 0.83], [1.66, 9.23, 6.1], [11.05, 0.79, 8.99], [1.32, 10.29, 0.21]], "Ta": [[5.18, 4.0, 9.47], [7.23, 6.82, 8.65], [11.77, 9.04, 0.07], [9.19, 0.5, 9.42], [4.42, 6.53, 0.73]], "Ti": [[0.42, 6.07, 3.63], [8.65, 4.87, 3.92], [3.81, 3.33, 0.91], [0.15, 0.38, 4.26]]}}, "density": {"method": "The volume that VASP's r²SCAN+rVV10 gave after the learned potential's quench.", "known_error": "It was 4% from the measured density (root mean square) in 45 oxide glasses and dense films.", "caution": "Some of these results are doubtful; see the notes after them.", "g_per_cm3": 4.14, "notes_on_the_results": {"caution": ["In this cell, 6.5% of the volume lies over 2.2 Å from any atom, where another cell of this glass has 0%. Such holes can put the density, the conductivity and the dielectric constants far under a dense film's."]}}, "thermal_conductivity": {"method": "Calculated by the harmonic theory of Allen and Feldman, in r²SCAN+rVV10 without spin, by our plane-wave PAW DFT code. That relaxed the cell's atoms again at its volume, to 0.003 eV/Å, and found its force constants by perturbation theory, at 500 eV and Γ. They were interpolated to 4×4×4 wavevectors, with the long-ranged forces of the Born charges. A mode's diffusivity sums its couplings to the others by the heat flux, and we gave that sum's delta function a Gaussian's standard deviation of 1.1 meV, which is four spacings of the lower half of the modes. The modes have Bose–Einstein statistics, and the structure is frozen at every temperature. Anharmonicity, the long free paths of sound waves, any electrons' heat and a film's interfaces are left out.", "known_error": "It usually reads low, and it failed its check on films. For about 55 bulk oxide glasses at room temperature, it gave a median 0.8 of the measured value, and 0.65 to 1.1 for eight in ten. About a quarter of those were measured as diffusivities, which we multiplied by our own heat capacities. For 19 oxide and nitride films the median was 0.8 too, but that range was 0.5 to 1.6, and it predicted the changes between one laboratory's films no better than assuming none. In–Zn and In–Ga–Zn oxides read 0.45 to 0.75, and no oxide of Hf or Zr could be checked. Other temperatures are nearly unchecked, and the cold values can be much lower still, as Si₃N₄'s was at 100 K.", "at_300_k_w_per_m_k": 0.646, "along_x_y_and_z_at_300_k_w_per_m_k": [0.581, 0.703, 0.653], "by_temperature_w_per_m_k": {"100 K": 0.348, "150 K": 0.464, "200 K": 0.545, "250 K": 0.603, "300 K": 0.646, "400 K": 0.702, "500 K": 0.734, "600 K": 0.754}}, "dielectric_response": {"method": "Perturbation theory in r²SCAN+rVV10 by our DFT code, on a shifted 2×2×2 mesh, with the ions' part from the harmonic modes at Γ. One soft mode can dominate that part in a cell.", "known_error": "These weren't themselves checked against measurements. In 356 oxide cells both constants were a median 2% above those of a method in VASP, whose static constant erred by about 25% against measured oxides. That one was 1.6 to 1.8 times too high for five of nine films with much La or Zr, and only 0.4 to 0.6 of the four highest measured constants, those of Nb₂O₅, SrTa₂O₆, LaLuO₃ and a bismuth borate.", "electronic_dielectric_constant": 4.04, "static_dielectric_constant": 20.9, "mean_born_charges_e": {"Nb": 6.31, "O": -2.49, "Ta": 5.84, "Ti": 5.01}}, "run_times": ["r²SCAN+rVV10 relaxation, perturbation theory with a field and Allen–Feldman sums in our DFT code (103 atoms): 889 s on 16 vCPUs (AMD EPYC)."]}